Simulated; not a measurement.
{"formula": "Er2Ge2O7", "space_group": "P4_12_12", "property": "point defect", "of": {"defect": "Ge vacancy"}, "method": {"name": "r²SCAN supercell at one k-point, searched from several starting structures in PBEsol, corrected for its size, and set against HSE06's band edges", "program": "VASP 6.6.1, with our DFT code for the band edges and the permittivity, and pydefect 0.10.1 for the correction"}, "notes": ["Charges from +4 to −4 were calculated, in a supercell of 88 atoms whose images lie 9.6 Å apart. There, at one mean-value k-point, away from Γ, VASP relaxed 70 defect structures with PBEsol, and then, with r²SCAN, the best at each charge that the defect held. A relaxation stops, often at its first step in the second functional, once it is predicted to gain under 4 meV more in the first or 8 meV in the second, and that gain is counted. One that runs out of steps may have up to 50 meV left. The size correction (after Kumagai and Oba) uses a static permittivity of 10.1 to 11.7 by axis.", "Only the nearest neighbours are listed, so longer bonds may be left out.", "The remaining notes are on the crystal's structure and ground state.", "A real form can lie above another if it is made at high pressure or temperature. DFT can also misrank two forms, as r²SCAN puts rutile above anatase, and hcp Co above bcc.", "Er is calculated as trivalent, with its 4f electrons held in the core, so their moment and levels are left out. Its PAW file is pslibrary's, regenerated with an added f projector that was set by agreement with VASP.", "The gap in r²SCAN is usually too narrow, but the 4f levels that are left out, above all Pr's and Tb's, can really lie inside a wide gap, and make the real one narrower still."], "caution": "Some of these results are doubtful; see the notes after them.", "structure": {"cell": {"a": 6.754, "c": 12.304}, "sites": [["Er", "8b", 0.1265, 0.3546, 0.1145], ["Ge", "8b", 0.1005, 0.151, 0.6315], ["O", "4a", 0.8041, 0.8041, 0], ["O", "8b", 0.0342, 0.0778, 0.872], ["O", "8b", 0.0645, 0.6623, 0.179], ["O", "8b", 0.1432, 0.3192, 0.2942]], "relaxed_in": "r²SCAN", "starting_structure": "a measured one from the Crystallography Open Database"}, "values": {"stable_charges": null, "transition_levels": null, "formation_energy_with_fermi_level_at_valence_band_top_eV": null, "formation_energy_with_fermi_level_in_mid_gap_eV": null}, "ground_state": {"method": "r²SCAN", "program": "our DFT code", "energy_above_hull_meV_per_atom": 16, "magnetic_order_without_4f_moments": "none"}, "notes_on_the_results": {"notes": ["The band edges are HSE06's, by our DFT code, 5.8 eV apart. Aligned by the mean electrostatic potential, HSE06's valence-band top lies 0.79 eV below r²SCAN's, and its conduction-band bottom 0.34 eV above r²SCAN's, whose gap is 4.65 eV with the supercell's settings. The 4f electrons of Er are held in the core, so any band edge, level or trapping that they would bring is left out. Unless it is said below, a deep level stays put while those edges move, so its depth changes by that edge's shift.", "The defect's levels aren't settled, since at a charge of 0 and −2 a run didn't finish or didn't settle.", "The study goes on without counting those runs of the defect, so none of the numbers below is settled. As the Fermi level rises through the gap, the defect's charge goes from +3 to +2, then +1, then 0, then −1, then −2, then −4. (+3/+2) lies 1.30 eV above the valence-band top and 4.47 eV below the conduction-band bottom. (+2/+1) lies 1.81 eV above the valence-band top and 3.96 eV below the conduction-band bottom. (+1/0) lies 2.56 eV above the valence-band top and 3.22 eV below the conduction-band bottom. (0/−1) lies 2.78 eV above the valence-band top and 2.99 eV below the conduction-band bottom. (−1/−2) lies 3.03 eV above the valence-band top and 2.74 eV below the conduction-band bottom. (−2/−4) lies 3.61 eV above the valence-band top and 2.16 eV below the conduction-band bottom. It takes more than one electron at once (negative U), and there the charge −3 lies 0.34 eV higher.", "At a charge of −4, one O atom nearby moves 1.5 Å away from the site, and then has 2 Ge at 1.78 to 2.19 Å and 1 Er at 2.54 Å, while one other O atom moves 0.8 Å away from the site. At a charge of −2, one O atom nearby moves 1.4 Å away from the site, and then has 2 Ge at 1.79 to 2.19 Å and 1 Er at 2.59 Å, while 2 other O atoms move 0.8 to 1.3 Å, and two O have formed a bond of 1.49 Å. At a charge of −1, with one unpaired electron and 92% of the atoms' spin on two O, one O atom nearby moves 1.5 Å, and then has 1 O at 1.36 Å, while 2 other O atoms move 0.8 to 1.4 Å away from the site. At a charge of 0, one O atom nearby moves 2.0 Å, into the empty site, and then has 2 O at 1.43 to 1.48 Å. At a charge of +1, with one unpaired electron and 90% of the atoms' spin on three O, one O atom nearby moves 1.7 Å, into the empty site, and then has 2 O at 1.33 to 1.40 Å.", "Formation energy, not settled: 5.48 eV with the Fermi level in mid-gap (−0.08 eV at the valence-band top and −4.46 eV at the conduction-band bottom), under the conditions of growth that favour the defect most, with a chemical potential, counted from the element at 0 K, of −3.69 eV for Ge, in equilibrium with O₂ gas at 1000 K and 1 bar and solid Er₂GeO₅ (structure by analogy). Under the conditions that favour it least, it costs 3.69 eV more. Where the energy is below zero, the defect would form until it had moved the Fermi level.", "At a charge of 0 the defect can capture an electron from the conduction-band bottom, which frees 2.99 eV. Its luminescence isn't settled, since its levels aren't, so these numbers are only for information. The atoms then rearrange, by 18.8 amu^½ Å in mass-weighted distance, and give 3.22 eV to phonons, which is more than that, so it gives off no light. Of that relaxation, 0.25 eV is the correction for the cell's size, mostly for the ions' polarisation beyond it. The motion and its forces are only those within the cell. An atom moves by 1.5 Å or more, so that distance is too long if a like site lies nearer. By the forces that set off that motion, the phonons' mean energy is 19 meV, and so the Huang–Rhys factor is 166. The two states' parabolas cross 0.00 eV up, which is the classical barrier to capture without light. Any error in HSE06's gap passes into these energies.", "At a charge of +4, 0 and −2 at least one starting structure didn't settle, or rearranged the whole cell, and is left out. At a charge of −2 or above, the vacancy's holes can bond the anions around it in many ways. So further starting structures brought those anions together, or moved one towards the empty site. The most promising new structures, if any, were also relaxed in r²SCAN, and count where it finds them clearly lower. A still lower one isn't ruled out.", "The remaining notes are on the crystal's structure and ground state.", "The crystal lies 16 meV per atom above another structure of this formula, one built by analogy with a form of Ho₂Ge₂O₇, in space group Fd-3m."], "on_the_method": {"known_error": "This sort of defect wasn't checked systematically, but donors' levels deeper than 0.1 eV were 0.4 eV from measured ones on average, and anion vacancies' 0.6 eV; formation energies were 0.5 eV off for Schottky and Frenkel pairs, nearly all in halides, and a like calculation of neutral oxygen vacancies was 0.8 eV off."}}, "run_times": {"this_property": ["Our DFT code, r²SCAN single point (44 atoms, 16 k-points): 27 s on 4 vCPUs (Intel Xeon).", "Our DFT code, HSE06 single point (44 atoms, 8 k-points): 1.7 min on 16 vCPUs (Intel Xeon).", "Our DFT code, r²SCAN single point with band energies (44 atoms, 75 k-points, bands at 4 k-points): 20 s on 16 vCPUs (Intel Xeon).", "Our DFT code, r²SCAN DFPT Γ-point phonons, permittivity and Born charges with their ground state (44 atoms, 16 k-points, 72-point k-mesh for the field's response in a reduced basis): 38 min on 16 vCPUs (Intel Xeon).", "pydefect, finite-size charge corrections, 64 runs: 2 to 4 s each on 4 vCPUs, summing to 2.9 min.", "Its runs, timed or not, include those on the perfect crystal, and any on an element, but not those behind its hull of competing phases."]}}